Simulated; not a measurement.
{"formula": "TlBa2Cr2F11", "space_group": "I4/mmm", "property": "relaxed structure and formation energy", "method": {"name": "r²SCAN+U (U = 1 eV on Cr)", "program": "our DFT code", "known_error": "On oxides and halides with a U in our tests, it missed measured formation enthalpies by 0.03 eV per atom and volumes by 1% on average. Its competing phases and elements may have used any of our builds. Put on one zero, their energies agreed within 0.13 meV per atom in nine of ten, but about one magnetic run in fifty ended in another state."}, "notes": ["A learned potential took the relaxation's first steps, and DFT finished it. No distortion of lower symmetry was looked for, except any that an order of spins or orbitals brings, so the crystal may be unstable against one.", "The values with spin–orbit coupling rest on a further run, with no atom moved and the spins started along c. All the others leave it out. In our tests on six compounds, our DFT code and VASP differed by 0.01 eV per atom on average in the coupling's effect on the formation energy.", "The hull is built from a list of measured and predicted phases of these elements, in the same method. Most of those were relaxed by a learned potential and then loosely by DFT, which in a few left the potential's cell as it was.", "The energies of the metals with a U, and of O₂, F₂ and Cl₂, each have a shift that is fitted to measured formation enthalpies.", "In our tests on fluorides of Cr and Co, the method favoured the metal's higher valence by about 0.2 eV per metal atom, which bears on the energy above the hull.", "A label such as F1 counts that element's sites, in the structure's order.", "The formation energy is relative to hcp Tl, bcc Ba, Cr's fitted energy and F₂'s fitted energy.", "Our list of phases has no other structure of this formula, so none was compared.", "In our tests on five chlorides and bromides, the gap in r²SCAN with a U was up to 1.5 eV too narrow. We have tested no fluoride, whose gap may be several eV too narrow.", "r²SCAN+U can choose the wrong magnetic order, or give one to a crystal that really has none."], "structure": {"cell": {"a": 5.916, "c": 15.27}, "sites": [["Tl", "2a", 0, 0, 0], ["Ba", "4d", 0, 0.5, 0.25], ["Cr", "4e", 0, 0, 0.376], ["F", "2b", 0, 0, 0.5], ["F", "4e", 0, 0, 0.2513], ["F", "16m", 0.228, 0.228, 0.3682]], "relaxed_in": "r²SCAN+U (U = 1 eV on Cr)", "before_relaxation": {"source": "a calculated one, made by putting other elements into a structure from the Materials Project or the Crystallography Open Database and relaxing it with the learned potential PET-OMat", "space_group": "I4/mmm", "cell": {"a": 6.061, "c": 15.516}, "sites": [["Tl", "2a", 0, 0, 0], ["Ba", "4d", 0, 0.5, 0.25], ["Cr", "4e", 0, 0, 0.3752], ["F", "2b", 0, 0, 0.5], ["F", "4e", 0, 0, 0.2504], ["F", "16m", 0.2268, 0.2268, 0.3669]]}}, "values": {"formation_energy_eV_per_atom": -3.393, "energy_above_hull_meV_per_atom": 10, "band_gap_eV": 4.13, "gap_is_direct": false, "least_direct_gap_eV": 4.16, "density_g_per_cm3": 4.92, "volume_Å3_per_atom": 16.7, "magnetic_order": "antiferromagnetic", "kind_of_order_is_decided_in_this_method": true, "net_moment_μB_per_formula_unit": 0.0, "formation_energy_with_spin_orbit_eV_per_atom": -3.38, "band_gap_with_spin_orbit_eV": 4.11, "dimensions_of_bonding": 3, "is_polar": false, "nearest_neighbours_Å": {"Cr–F": 1.89, "Ba–F": 2.77, "Tl–F": 3.04}, "neighbours": {"Tl": "8 F at 3.04 Å [distorted TlF₈ cube]", "Ba": "12 F (8 at 2.77 and 4 at 2.96 Å) [BaF₁₂ cuboctahedron]", "Cr": "6 F (1 at 1.89, 1 at 1.90 and 4 at 1.91 Å) [CrF₆ octahedron, angles 86 to 94°]", "F1": "2 Cr at 1.89 Å (180° apart)", "F2": "1 Cr at 1.90 Å and 4 Ba at 2.96 Å", "F3": "1 Cr at 1.91 Å, 2 Ba at 2.77 Å and 1 Tl at 3.04 Å"}, "shortest_distances_of_other_pairs_Å": {"Ba–Cr": 3.53, "Cr–Cr": 3.79}, "lowest_mixture_of_other_formulas": [{"formula": "BaCrF5", "space_group": "P2_12_12_1", "share_of_atoms": 0.729, "formation_energy_eV_per_atom": -3.615, "structure_is_from": "the Materials Project"}, {"formula": "Tl3CrF6", "space_group": "P2_1/c", "share_of_atoms": 0.208, "formation_energy_eV_per_atom": -2.423, "structure_is_by_analogy": true}, {"formula": "BaF2", "space_group": "Fm-3m", "share_of_atoms": 0.062, "formation_energy_eV_per_atom": -4.197, "structure_is_from": "the Materials Project"}], "energy_above_that_mixture_meV_per_atom": 10}, "notes_on_the_results": {"notes": ["Through its 8 F, Tl shares edges with 8 Ba, and corners with 8 Cr. Through its 12 F, Ba shares faces with 4 Ba and 4 Cr, edges with 4 Tl, and corners with 4 Ba. Through its 6 F, Cr shares faces with 4 Ba, and corners with 4 Tl and 1 Cr (Cr–F–Cr 180°).", "Occupations of the d shells' natural orbitals, out of 1 for each spin, with U = 1 eV on Cr: Cr, majority 0.98, 0.97 × 2, 0.25, 0.24 and minority 0.20 × 2, 0.09 × 3.", "The band gap is indirect, from the zone-boundary point k = (0.5, 0.5, 0.5) to the zone-boundary point k = (0, 0, 1). The least direct gap lies at the zone-boundary point k = (0.5, 0.5, 0.5). Here k is in the reciprocal axes of the conventional cell."]}, "run_times": {"relaxation_and_ground_state": ["The learned potential PET-OMat, first guess at the structure, which DFT may not use (16 atoms): 5 s on 4 vCPUs (AMD EPYC).", "Our DFT code, r²SCAN+U single point, 10 runs (spin-polarised): from 7 s (16 atoms, 32 k-points, light settings) to 38 s (32 atoms, 32 k-points, light settings) on 4 vCPUs, summing to 3.9 min.", "Our DFT code, r²SCAN+U relaxation, 3 runs (16 atoms, spin-polarised): from 26 s (32 k-points, 5 steps) to 32 s (147 k-points, 2 steps) on 4 vCPUs (Intel Xeon 6975P-C), summing to 87 s.", "Our DFT code, r²SCAN+U relaxation (16 atoms, 147 k-points, spin-polarised, 2 steps): 3 s on one H100 GPU.", "Our DFT code, r²SCAN+U single point (16 atoms, 32 k-points, light settings): 40 s on 4 vCPUs (Intel Xeon 6975P-C).", "Our DFT code, r²SCAN+U single point with band energies, 3 runs (16 atoms, spin-polarised): from 20 s (32 k-points, bands at 9 k-points) to 54 s (147 k-points, bands at 20 k-points) on 4 vCPUs, summing to 2.0 min.", "Our DFT code, r²SCAN+U+SOC single point with band energies (16 atoms, 32 k-points, bands at 9 k-points): 77 s on 4 vCPUs (Intel Xeon Platinum 8124M).", "Together these used 38 vCPU-minutes and 3 s of an H100."]}}